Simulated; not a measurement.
{"formula": "MgIn2S4", "space_group": "Imma", "property": "the elastic constants, and the bulk, shear and Young's moduli", "method": {"name": "small strains, starting from the crystal as relaxed in AM05", "program": "VASP 6.6.1", "run_in": "AM05", "as_run": ["VASP strained the relaxed crystal, in AM05."], "by_quantity": ["elastic constant C₁₁, elastic constant C₁₂, elastic constant C₁₃, elastic constant C₃₃, elastic constant C₄₄, elastic constant C₆₆: AM05; in the model cell's axes, which needn't be the real crystal's"], "in_general": "The cell is strained slightly along each independent direction, its atoms are relaxed, and the elastic constants are read from the stresses, in the ground state's own method and magnetic order. The moduli are Hill's means for a dense polycrystal at 0 K. They say how a perfect crystal gives at first, and nothing of when it yields or breaks. Our DFT code, VASP or ABINIT gives the forces and stresses, and our own scripts fit the constants to them. Outside our DFT code they also relax the atoms, and they correct VASP's stress for its cutoff.", "caveats": ["The real crystal is a cubic spinel that is mostly inverse, with Mg and In mixed on the octahedral sites. This is an ordered model of the wholly inverse one, in Imma, whose a and b axes lie at 45° to the cube's."]}, "notes": ["VASP strained the relaxed crystal, in AM05."], "structure": {"cell": {"a": 7.641, "b": 7.563, "c": 10.703}, "sites": [["Mg", "4a", 0, 0, 0], ["In", "4c", 0.25, 0.25, 0.25], ["In", "4e", 0, 0.25, 0.6151], ["S", "8h", 0, 0.0124, 0.2415], ["S", "8i", 0.2278, 0.25, 0.0085]], "relaxed_in": "AM05", "starting_structure": "a guess, made by putting its elements into the structure of NiFe2O4 from the Materials Project"}, "values": {"bulk_modulus_in_GPa": 70, "shear_modulus_in_GPa": 27, "Young's_modulus_in_GPa": 72}, "notes_on_the_results": {"notes": ["Elastic constants in GPa (atoms relaxed under strains of about 1%, x along a and y in the plane of a and b): C₁₁ = 119, C₁₂ = 35.8, C₁₃ = 59.6, C₂₂ = 108, C₂₃ = 58.7, C₃₃ = 90.2, C₄₄ = 38.2, C₅₅ = 40.2, C₆₆ = 15.2.", "A polycrystal, by Hill's mean: bulk modulus 69.5 GPa, shear modulus 26.9 GPa, Young's modulus 71.5 GPa, Poisson's ratio 0.33."]}, "run_times": {"this_calculation": ["The learned potential PET-OMat, finite-difference Hessian to precondition DFT's relaxation, 7 runs (14 atoms): 10 to 11 s each on 4 vCPUs (AMD EPYC), summing to 73 s.", "VASP, AM05 relaxation in a fixed cell for the elastic constants, 7 runs (14 atoms, 72 k-points): from 3.1 min (2 steps) to 7.4 min (3 steps) on 16 vCPUs, summing to 36 min.", "Together these used 9.8 vCPU-hours."]}}